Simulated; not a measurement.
{"property": "core-level binding energies and their shifts (XPS)", "surface": "AlN(0001), with NH₂ on three in four of the top Al atoms and NH₃ on the rest", "species": "AcOH (acetic acid), after a reaction on the surface. It is split into C2H3O2 (with no bond to the surface) and H (bonded to the surface's N). Within the adsorbate 1 O–H bond opened.", "structure_from": "r²SCAN+rVV10 in our DFT code relaxed it, after a search with a learned potential. That search was for the whole adsorbate and met this product on the way, so other products may lie lower, and the barrier to it wasn't calculated. In that functional it lies at -0.89 eV from the clean slab and the free adsorbate.", "series": ["Core levels of the products of the adsorption of AcOH on NHx-ended nitrides, changing the nitride", "Core levels of the products of the adsorption of AcOH on AlN(0001), changing how the surface is ended"], "slab": "The slab was cut from the bulk crystal, with 4 bilayers, and H on three in four of the back's N atoms, which fills its bands. The lowest 2 bilayers and those H are held. The best arrangements from annealing with the learned potential PET-MAD-S were at most 0.01 eV lower in DFT. Here its cell has 60 N, 48 Al, 40 H, 2 C and 2 O in all, on 1.00 nm², which makes 1.00 of the added species per nm². The slab is undoped, so the field of the crystal's spontaneous polarisation isn't screened by carriers. Its lowest empty level lies at its back, which narrows its gap and can take an adsorbate's electron.", "definition": "A binding energy is the energy that takes one electron out of that atom's core shell, with the other electrons relaxed and the nuclei held, as in the main line of an X-ray photoelectron spectrum (XPS). It counts from the clean face's vacuum level, with the substrate's own lines held where they are on the clean face, as spectra are aligned in practice. A measured spectrum counts from the sample's Fermi level, and so lies several eV lower, so it's the distances between the lines here, the substrate's included, that compare with one. A shift is this line less the other, so that a positive one is a higher binding energy. Its initial-state part is the change in the depth of the shell's Kohn–Sham level without a hole, and its final-state part is the rest, which is negative where the hole is better screened. Satellites, multiplets and vibrations are left out.", "method": "Plane-wave PAW DFT in VASP 6.6.1, in r²SCAN, HSE06 and PBEsol, all on that one structure, with a cutoff of 450 eV, real-space projectors, Gaussian smearing of 0.05 eV, the Γ point, and the Coulomb kernel cut off across the vacuum. The PAW files are N_GW, Al_GW, H, C and O. Each energy is the difference of two self-consistent total energies, with and without the hole (ΔSCF). The hole is spherical and has no spin, and the rest of the core is frozen. The runs have no spin. The electron leaves the slab. Our own classical correction turns the thin slab, with a hole in every cell, into a thick solid with one hole. It treats the hole as a charge in a layered dielectric (after Komsa and Pasquarello, Phys. Rev. Lett. 110, 095505, 2013), whose permittivity is the slab's own answer to a field in r²SCAN. With a hole the bands' fillings are held, with few or no empty bands, so VASP's warnings of too few bands and of their order are expected. The energy is minimised until a step gains under 3 meV, or for at most 16 steps (twice, if those still gain over 30), in PBEsol from the ground state's orbitals, and then in each other functional from the last one's. That aims at the state which grows out of the ground state, though where the hole pulls an empty level down, electrons can drift into it. Charges are Bader's, from critic2, and count the hole's own. They're only a rough guide to a shift, since a hole makes its atom's basin swell, and the border between two atoms of one element moves easily. So a species' gain of Bader electrons overstates what the hole draws from the slab, most of all where its atom is bonded to the surface. A bond here is a distance within about 0.4 Å of the sum of two covalent radii.", "scale": "The calculation gives only differences, so each functional is made to match one measured line of each element, which no shift depends on: O 1s at 539.9 eV in H2O gas (as given by Ozaki et al., 2016); C 1s at 290.84 eV in CH4 gas (as given by Wang and Chong, 2025); N 1s at 405.52 eV in NH3 gas (as given by Jana and Herbert, 2023); Al 2p3/2 at 72.7 eV from the Fermi level in aluminium (as given by Preobrajenski et al., 2021), with HSE06 made to match r²SCAN on AlCl3 gas instead. ", "known_errors": "Our lab check was on OH, water and small molecules on oxides, half of them on TiO₂. r²SCAN missed 14 measured shifts between two lines of one element in one sample by 0.30 eV on average, or 11% of their mean size (HSE06 by 0.31 eV and PBEsol by 0.29 eV), and by 1.1 at most, and had the right sign in 14 of the 14 of 0.2 eV or more. It missed 4 distances between lines of unlike elements by 0.34 eV on average, or 0.16% (HSE06 by 0.26 eV and PBEsol by 0.53 eV), and by 0.5 at most. That met our own marks. It had no case like this one, with such a species on this sort of substrate, so these values' errors may be larger. The scale of Al is set in a metallic crystal, and carries over to other materials less well. On such scales r²SCAN's binding energies of gases were off from measurements by -0.1 to +0.1 eV for Sn, -1.2 to -0.3 eV for Ti, -1.1 to -0.3 eV for Cr, +0.3 to +0.4 eV for Fe and +0.2 to +0.9 eV for Co (at most 0.3%), and no other element was tested. A distance between such a line and another element's has that error too, and shifts between like compounds should be surer. On the molecules by which we chose the PAW files, r²SCAN's shifts differed on average from those of all-electron PySCF, whose whole core relaxes, by 0.03 eV for O (2%; 8 molecules; 0.05 eV in the final-state part alone), 0.05 eV for C (1%; 10 molecules; 0.03 eV in the final-state part alone), 0.04 eV for N (1%; 8 molecules; 0.02 eV in the final-state part alone) and 0.15 eV for Al (6%; 6 molecules; 0.09 eV in the final-state part alone). In tests on a few insulators and semiconductors, a line moved by 0.03 eV on average and 0.16 at most with the holes twice as far apart, at the same coverage (21 holes, in PBEsol); by 0.03 eV on average and 0.10 at most with a thicker slab (9 holes, in PBEsol); by 0.01 eV on average and 0.08 at most with a finer k-mesh (15 holes, in PBEsol); by 0.03 eV on average and 0.13 at most with a cutoff of 600 eV and exact projectors (9 holes, in r²SCAN). Between our thin slabs of one compound, the distance of the substrate's own lines from each other varies by up to about 0.4 eV (0.7 in SrTiO₃). No shift of a surface species from a free molecule was checked against measurements, and such a one also has the error of the face's vacuum level. The lines are for this coverage, and include the field of the species in the other cells. In three PBEsol tests outside metals, a quarter of the coverage moved a line by 0.14 to 0.37 eV, or 14 to 27% of the species' change to the vacuum level. A line also depends on its structure: bonds 0.02 Å shorter moved one molecule's Hf 4f by 0.22 eV.", "substrate": {"about": "Its own lines are of a hole on one atom near the clean slab's middle, which is only 6 Å under its outermost atoms, moved by their initial-state shifts to the mean of that element's atoms there.", "doubt": "This polar slab has a field of its own, which tilted the inner levels by about 0.38 eV a bilayer in a PBEsol test of one ending. That lowers the top's lines against the substrate's own by roughly 0.55 eV, which isn't taken out, and can be most of a shift.", "binding_energy_eV": {"Al 2p3/2": {"r²SCAN": 77.44, "HSE06": 77.35, "PBEsol": 77.28}, "N 1s": {"r²SCAN": 400.7, "HSE06": 400.76, "PBEsol": 400.84}}, "standard_deviation_of_those_atoms'_levels_in_r²SCAN_eV": {"Al": 0.2, "N": 0.01}, "electronic_permittivity_in_the_slab's_middle_in_r²SCAN": 4.3, "change_of_the_vacuum_level_from_the_clean_face's_in_r²SCAN_eV": 0.85}, "lines": [{"line": "O 1s", "atom": "O1", "which_is": "O in C2H3O2 (which has no bond to the surface), bonded to C", "atoms_like_it_with_itself": 2, "bond_lengths_ang": {"C": [1.25]}, "hydrogen_bonds": ["accepted from N, 2.01 Å from the H", "accepted from N, 2.21 Å from the H"], "height_over_the_clean_face's_outermost_heavy_atom_ang": 2.3, "binding_energy_eV": {"r²SCAN": 534.55, "HSE06": 534.49, "PBEsol": 534.68}, "shifts": [{"from": "free AcOH's O bonded to C", "eV": {"r²SCAN": -3.64, "HSE06": -3.7, "PBEsol": -3.58}, "initial-state_part_in_r²SCAN_eV": -2.04, "final-state_part_in_r²SCAN_eV": -1.6}], "in_r²SCAN": {"bader_charge_without_and_with_the_hole_e": [-1.26, -0.71], "species'_gain_of_bader_electrons_with_the_hole": 0.11, "range_of_the_like_atoms'_initial-state_shifts_from_this_one_eV": [0.0, 0.2], "correction_for_the_hole's_images_already_included_eV": 3.89}}, {"line": "C 1s", "atom": "C2", "which_is": "C in C2H3O2 (which has no bond to the surface), bonded to 2 O and C", "atoms_like_it_with_itself": 1, "bond_lengths_ang": {"O": [1.25, 1.28], "C": [1.51]}, "height_over_the_clean_face's_outermost_heavy_atom_ang": 2.8, "binding_energy_eV": {"r²SCAN": 291.62, "HSE06": 291.82, "PBEsol": 291.57}, "shifts": [{"from": "free AcOH's C bonded to 2 O and C", "eV": {"r²SCAN": -3.64, "HSE06": -3.65, "PBEsol": -3.59}, "initial-state_part_in_r²SCAN_eV": -2.08, "final-state_part_in_r²SCAN_eV": -1.56}], "in_r²SCAN": {"bader_charge_without_and_with_the_hole_e": [1.67, 0.47], "species'_gain_of_bader_electrons_with_the_hole": 0.13, "correction_for_the_hole's_images_already_included_eV": 3.93}}, {"line": "C 1s", "atom": "C3", "which_is": "C in C2H3O2 (which has no bond to the surface), bonded to 3 H and C", "atoms_like_it_with_itself": 1, "bond_lengths_ang": {"H": [1.09, 1.09, 1.09], "C": [1.51]}, "height_over_the_clean_face's_outermost_heavy_atom_ang": 4.3, "binding_energy_eV": {"r²SCAN": 288.74, "HSE06": 288.78, "PBEsol": 288.77}, "shifts": [{"from": "free AcOH's C bonded to 3 H and C", "eV": {"r²SCAN": -2.83, "HSE06": -2.83, "PBEsol": -2.79}, "initial-state_part_in_r²SCAN_eV": -1.78, "final-state_part_in_r²SCAN_eV": -1.05}], "in_r²SCAN": {"bader_charge_without_and_with_the_hole_e": [0.0, -1.1], "species'_gain_of_bader_electrons_with_the_hole": 0.09, "correction_for_the_hole's_images_already_included_eV": 4.21}}, {"line": "N 1s", "atom": "N4", "which_is": "surface N bonded to 3 H and Al", "atoms_like_it_with_itself": 1, "bond_lengths_ang": {"H": [1.02, 1.04, 1.05], "Al": [1.91]}, "hydrogen_bonds": ["donated to N, 2.14 Å from the H", "donated to N, 1.79 Å from the H", "donated to O, 1.69 Å from the H"], "height_over_the_clean_face's_outermost_heavy_atom_ang": -0.1, "binding_energy_eV": {"r²SCAN": 402.99, "HSE06": 403.02, "PBEsol": 402.9}, "shifts": [{"from": "the substrate's own line", "eV": {"r²SCAN": 2.29, "HSE06": 2.26, "PBEsol": 2.05}, "initial-state_part_in_r²SCAN_eV": 1.13, "final-state_part_in_r²SCAN_eV": 1.16}], "in_r²SCAN": {"bader_charge_without_and_with_the_hole_e": [-1.54, -1.43], "correction_for_the_hole's_images_already_included_eV": 3.45}}], "agreement_of_the_functionals": {"shifts_whose_sign_they_agree_on": 4, "shifts_whose_sign_they_disagree_on": 0, "their_mean_span": "0.12 eV, or 4% of the shifts' mean size"}, "clean_face's_top_atoms'_binding_energies_in_r²SCAN_eV": ["N bonded to 2 H and Al, 0.0 Å deep: 401.50", "N bonded to 3 H and Al, 0.0 Å deep: 403.39", "N bonded to 4 Al, 2.5 Å deep: 400.50"], "structure": {"about": "In Å, with z along the outward normal. The atoms with lines are numbered, and the rest of the species and the slab's nearest atoms follow.", "cell_ang": [[10.752, 0.0, 0.0], [-5.376, 9.311, 0.0], [0.0, 0.0, 26.0]], "atoms": ["O1 0.00 0.00 0.00", "C2 0.11 1.15 0.47", "C3 0.13 1.35 1.97", "N4 -1.08 1.20 -2.39", "O 0.20 2.22 -0.23", "H 1.11 1.74 2.26", "H -0.05 0.41 2.49", "H -0.60 2.09 2.26", "H -1.14 0.26 -2.00", "H -0.44 1.65 -1.70", "H -2.01 1.66 -2.22", "H 1.18 2.46 -1.66", "Al -0.90 1.23 -4.29", "H 1.09 -0.27 -1.66", "H -0.48 -1.38 -1.67", "H -0.76 3.68 -1.65", "H -3.53 0.52 -1.93", "N 1.90 2.77 -2.33", "H -2.78 -0.99 -2.07", "N -3.51 2.61 -2.33", "H -3.00 3.32 -1.82", "N -1.80 -0.32 -4.83", "N -1.81 2.78 -4.81", "N -3.59 -0.41 -2.35", "N 1.85 -0.43 -2.32", "N -1.09 -1.86 -2.32", "H 2.10 3.76 -2.09", "N 0.88 1.22 -4.81", "N -1.10 4.36 -2.32", "H 2.74 2.20 -2.12", "H 2.62 0.13 -1.97", "Al -3.60 2.77 -4.18"]}, "run_times": ["the ground state of a slab in VASP, in PBEsol and then r²SCAN and then HSE06, with its answer to a field (152 atoms): 842 s on 16 vCPUs (AMD EPYC).", "a core hole of a slab in VASP, in PBEsol and then r²SCAN and then HSE06, 4 runs (152 atoms): 491 to 803 s each on 16 vCPUs (AMD EPYC, Intel Xeon)."]}